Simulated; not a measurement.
{"formula": "CsTbCdSe3", "space_group": "Cmcm", "property": "an insulator's quasiparticle gap, as photoemission measures it", "method": {"name": "G₀W₀, starting from the crystal as relaxed in r²SCAN+rVV10", "program": "dft", "settings": {"start": "HSE06"}, "as_run": ["G₀W₀ from HSE06, by the DFT code, on the structure that r²SCAN+rVV10 relaxed in the DFT code, with the screening's full dependence on frequency and without spin–orbit coupling or phonons."], "by_quantity": ["band gap, least direct gap: G₀W₀ from HSE06"], "in_general": "One step of many-body perturbation theory corrects a starting functional's band edges for screened exchange and correlation. Excitons, phonons and spin–orbit coupling, which usually lower absorption edges, are left out. Started from r²SCAN it averaged 0.1 eV above 24 simple solids' measured gaps, and started from HSE06 0.3, scattering by 0.2. From r²SCAN, shallow filled d levels left gaps too narrow, by 1.4 eV in CuCl and 0.5 in ZnO, probably partly because our basis is incomplete. The DFT code calculates the quasiparticle levels. Our own scripts extrapolate them in plane waves and k-points, interpolate the corrections onto the crystal's denser bands, and for heavy atoms may estimate spin–orbit coupling from its effect in r²SCAN.", "caveats": ["Our PAW files hold the 4f electrons of Tb in the core, as those of a trivalent ion, so its 4f moments and levels are left out unless a method treats that shell by name."]}, "notes": ["G₀W₀ from HSE06, by the DFT code, on the structure that r²SCAN+rVV10 relaxed in the DFT code, with the screening's full dependence on frequency and without spin–orbit coupling or phonons.", "The 4f electrons of Tb are held in the core, so this is the gap between the other bands, and any 4f level inside it is missed. There is no harder PAW file with that core, so every run has the usual one for Tb."], "structure": {"cell": {"a": 4.254, "b": 15.818, "c": 11.094}, "sites": [["Cs", "4c", 0, 0.257, 0.25], ["Tb", "4a", 0, 0, 0], ["Cd", "4c", 0, 0.5427, 0.25], ["Se", "4c", 0, 0.9405, 0.25], ["Se", "8f", 0, 0.3787, 0.5449]], "relaxed_in": "r²SCAN+rVV10", "starting_structure": "a measured one from the Crystallography Open Database"}, "values": {"band_gap_by_G₀W₀_from_HSE06_in_eV": 3.87, "least_direct_gap_by_G₀W₀_from_HSE06_in_eV": 3.87, "excess_of_the_least_direct_gap_over_the_band_gap_by_G₀W₀_from_HSE06_in_eV": 0}, "notes_on_the_results": {"notes": ["Band gap by G₀W₀: 3.87 eV, direct, at Γ. In r²SCAN+rVV10 the conduction-band bottom lies elsewhere, at the zone-boundary point k = (0, 1, 0). G₀W₀ puts the band there 0.18 eV above its own bottom. Here k is in the reciprocal axes of the conventional cell.", "In HSE06, G₀W₀'s two edge states lie 3.10 eV apart. With bare exact exchange in place of HSE06's exchange and correlation they would lie 8.8 eV apart, so screening takes back 4.9 eV. The quasiparticles' weights Z are 0.80 at the top and 0.83 at the bottom.", "Convergence: 20 k-points, with the screening and the empty bands cut off at 100 eV, give an unconverged 3.69 eV. Extrapolating the mesh, from 10 and 20 points, changes that by +0.01 eV. Extrapolating the basis, by runs with harder PAW files and cutoffs of up to 260 eV on a coarser mesh, from r²SCAN, and by a remainder that is fitted to higher cutoffs in small cells, changes it by +0.17 eV. The numerical error is about ±0.06 eV, mostly from the basis."], "on_the_method": {"caveats": ["The numerical error is about ±0.06 eV, mostly from the basis."], "uncertainty_of_the_calculation": {"band gap": "0.06 eV"}}}, "run_times": {"this_calculation": ["G₀W₀@HSE06 quasiparticle energies with their ground state, 2 runs (12 atoms, 936 bands, 100 eV screening cutoff): 61 s (10 k-points) and 77 s (20 k-points) on 16 vCPUs.", "G₀W₀@r²SCAN quasiparticle energies with their ground state, 2 runs (12 atoms, 4 k-points): 24 s (936 bands, 100 eV screening cutoff) and 68 s (1,000 bands, 105 eV screening cutoff) on 4 vCPUs (AMD EPYC).", "G₀W₀@r²SCAN quasiparticle energies with their ground state (12 atoms, 4 k-points, 1,884 bands, 165 eV screening cutoff): 60 s on 16 vCPUs (AMD EPYC).", "G₀W₀@r²SCAN quasiparticle energies with their ground state (12 atoms, 4 k-points, 3,641 bands, 260 eV screening cutoff): 2.4 min on 60 vCPUs (AMD EPYC).", "r²SCAN+rVV10 single point with band energies (12 atoms, 24 k-points, bands at 8 k-points): 16 s on 4 vCPUs (AMD EPYC).", "Together these used 3.4 vCPU-hours."]}}